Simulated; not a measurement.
{"formula": "Sr2PaScAs4", "space_group": "P2/m", "property": "orbital make-up of the electronic states", "method": {"name": "r²SCAN+rVV10, with Löwdin's projections of the states", "program": "our DFT code", "known_error": "In our tests on 61 crystals, our DFT code and VASP agreed within 0.05 eV on a centre and 1 point on a share nine times in ten, but another choice of orbitals often changes a share by 10 to 60% of itself, and typically moves a centre by 0.1 eV, or by 0.3 for an early metal's d and 0.7 for a metal's p."}, "notes": ["Our DFT code projects the states on free atoms' orbitals, made orthogonal by Löwdin's method, and our own script averages over energy, so counts and shares are approximate.", "A shell's centre is the mean energy of the middle 80% of its filled states, over all its element's atoms, and its marks are the means around their 10% and 90% points. Its count includes its share of the bonds, so a formally empty shell has one too.", "Energies are from the valence-band top, and states are counted down to −12 eV, or −17 for Pa 6d, Sc 3d, As 4s and As 4p. A shell may have gaps between its marks, so its centre is a mean and needn't be a level. Weight in a distant band can pull a mark far out, and the centre too.", "In reality the 5f states of Pa are much changed by spin–orbit coupling and by correlation, which are left out, so their figures are only a rough guide.", "The shares of the highest filled and the lowest empty state are means over any states that are degenerate with them. Those within 0.3 eV can differ, since a flatter band nearby can outweigh that state.", "The rest of the states lies in shells that aren't named, such as most elements' outer s, or in no orbital, as between the atoms. Most metals' empty p shells aren't projected on, so their neighbours' counts and shares take in part of that weight.", "The empty d shell of Sr is projected on for the shares, and not for the counts.", "The d shells of Sr, Pa and Sc are wide enough to take in part of the neighbours' states, so their weight in the filled states can be too high.", "The remaining notes are on the crystal's structure and ground state.", "Few compounds of Pa have been made, so a missing competing phase is likelier than usual."], "caution": "The crystal's structure or ground state is in some doubt; see the notes after the results.", "structure": {"cell": {"a": 7.135, "b": 4.2, "c": 7.441, "beta": 108.83}, "sites": [["Sr", "1a", 0, 0, 0], ["Sr", "1e", 0.5, 0.5, 0], ["Pa", "1f", 0, 0.5, 0.5], ["Sc", "1g", 0.5, 0, 0.5], ["As", "2m", 0.2411, 0, 0.7156], ["As", "2n", 0.2625, 0.5, 0.2875]], "relaxed_in": "r²SCAN+rVV10", "starting_structure": "a calculated one from the Alexandria database"}, "values": {"filled_shells": {"Pa 6d": {"electrons_per_atom": 2.9, "centre_eV": null, "lower_mark_eV": null, "upper_mark_eV": -1.2}, "Pa 5f": {"electrons_per_atom": 1.6, "centre_eV": -0.97, "lower_mark_eV": -2.7, "upper_mark_eV": -0.4}, "Sc 3d": {"electrons_per_atom": 1.6, "centre_eV": null, "lower_mark_eV": null, "upper_mark_eV": -0.8}, "As 4s": {"electrons_per_atom": 1.6, "centre_eV": -9.69, "lower_mark_eV": -10.2, "upper_mark_eV": -8.7}, "As 4p": {"electrons_per_atom": 4.1, "centre_eV": -1.67, "lower_mark_eV": -3.0, "upper_mark_eV": -0.6}}, "shares_within_0.3_eV_of_the_valence_band_top_percent": {"As 4p": 65, "Pa 5f": 21, "Sr 4d": 7, "Sc 3d": 3, "Pa 6d": 2, "the rest": 2}, "shares_within_0.3_eV_of_the_conduction_band_bottom_percent": {"Sr 4d": 32, "Pa 6d": 23, "Pa 5f": 21, "Sc 3d": 17, "As 4p": 4, "the rest": 3}, "shares_of_the_highest_filled_state_percent": {"As 4p": 80, "Sr 4d": 12, "Pa 6d": 4, "the rest": 3}, "shares_of_the_lowest_empty_state_percent": {"Sr 4d": 43, "Pa 6d": 36, "Sc 3d": 15, "As 4p": 3, "the rest": 3}}, "ground_state": {"method": "r²SCAN+rVV10", "program": "our DFT code", "energy_above_hull_meV_per_atom": 32, "magnetic_order": "none"}, "notes_on_the_results": {"notes": ["Part of Pa 6d lies far down, among the s bands, which pull its lower mark down to −9.9 eV, and can pull its centre too, which comes out at −3.25 eV, so neither is given as a value.", "Part of Sc 3d lies far down, among the s bands, which pull its lower mark down to −6.1 eV, and can pull its centre too, which comes out at −1.59 eV, so neither is given as a value.", "The remaining notes are on the crystal's structure and ground state.", "At its size, the gap in r²SCAN+rVV10 is typically 20 to 40% too narrow, by our tests, and can be under half the real one."]}, "run_times": {"this_property": ["Our DFT code, r²SCAN+rVV10 single point with density of states, 2 runs (8 atoms, 140 k-points, 832-point k-mesh for the density of states): 31 to 56 s each on 16 vCPUs (Intel Xeon).", "Of these, the runs added for the analysis of the shells (methods run: r²SCAN+rVV10) used 8.3 vCPU-minutes.", "Of these, the runs added for the analysis of the band edges (methods run: r²SCAN+rVV10) used 15 vCPU-minutes.", "A calculation may also rest on runs that weren't added for it."]}}